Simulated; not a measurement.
{"formula": "CuPd2O4", "space_group": "Fd-3m", "property": "band gap", "method": {"name": "HSE06, without phonons or spin–orbit coupling", "program": "dft", "known_error": "In our tests HSE06 left no gap in two magnets that are measured to have one of about 1 eV or more."}, "notes": ["The calculation keeps the crystal's symmetry, so it could miss a gap that needs orbitals or charges to order, or atoms to pair.", "Spin–orbit coupling, which is left out, can open a gap in a partly filled 4d or 5d shell.", "The remaining notes are on the crystal's structure and ground state.", "r²SCAN binds monovalent Cu in oxides too weakly against divalent Cu and the metal, by about 0.1 eV for each Cu atom in our test against measurement. So it makes Cu₂O unstable against CuO and Cu, though the real one is stable.", "Without a U, r²SCAN can turn an insulating oxide or halide with moments into a metal.", "r²SCAN can give a metal moments that are too large, or that the real one lacks, and can choose the wrong order."], "caution": "The crystal's structure or ground state is in some doubt; see the notes after the results.", "structure": {"origin_choice": 2, "cell": {"a": 8.608}, "sites": [["Cu", "8a", 0.125, 0.125, 0.125], ["Pd", "16d", 0.5, 0.5, 0.5], ["O", "32e", 0.2586, 0.2586, 0.2586]], "relaxed_in": "r²SCAN", "starting_structure": "a calculated one from the Open Quantum Materials Database"}, "values": {"band_gap_eV": 0.0, "sizes_of_the_largest_moments_within_atomic_spheres_μB": {"Pd": 0.37}}, "ground_state": {"method": "r²SCAN", "program": "dft", "energy_above_hull_meV_per_atom": 121, "band_gap_eV": 0.0, "magnetic_order": "antiferromagnetic"}, "notes_on_the_results": {"notes": ["The remaining notes are on the crystal's structure and ground state.", "In its magnetic order, a distortion strains the crystal by up to 2.1% and shifts atoms by up to 0.01 Å, which is averaged out in the structure that is given."]}, "run_times": {"this_property": ["HSE06 single point with band energies, 2 runs (14 atoms, 5×5×5 k-mesh, spin-polarised): 76 s (bands at 7 k-points) and 91 s (bands at 10 k-points) on 16 vCPUs.", "PBEsol+U single point, 6 runs (14 atoms, 16 k-points, spin-polarised): 4 to 17 s each on 4 vCPUs (AMD EPYC), summing to 61 s.", "PBEsol+U search for the lowest filling of the orbitals (14 atoms, 16 k-points, spin-polarised, light settings): 37 s on 4 vCPUs (AMD EPYC).", "Together these used 51 vCPU-minutes."]}}